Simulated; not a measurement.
{"formula": "C14H30N2O14", "space_group": "P-1", "property": "Bader charges", "method": {"name": "r²SCAN+rVV10, with Bader's analysis of the density", "program": "our DFT code", "known_error": "In our tests on over 100 crystals, our DFT code's and VASP's mean charges of an element differed by 0.01 e in the median, and by about 0.3 e at most, in perchlorates, where our DFT code's match a calculation with all the electrons."}, "notes": ["Sites are numbered by element in the order of the structure's list, and are given only where an element's atoms differ by 0.05 e or more.", "A Bader charge is not an oxidation state: in a salt it's usually smaller, and in an alloy it also counts how the atoms share the space.", "Our own script averages the atoms' charges, and gives any maximum of the density on a bond between two like atoms of a non-metal or metalloid to those atoms.", "The remaining notes are on the crystal's structure and ground state.", "In a crystal of molecules, the gap in r²SCAN+rVV10 was typically 35 to 45% narrower than by G₀W₀ in our tests."], "structure": {"cell": {"a": 7.254, "b": 8.195, "c": 8.304, "alpha": 96.91, "beta": 106.25, "gamma": 91.15}, "sites": [["C", "2i", 0.0246, 0.4207, 0.3251], ["C", "2i", 0.0291, 0.0618, 0.676], ["C", "2i", 0.1702, 0.9664, 0.4459], ["C", "2i", 0.2358, 0.4391, 0.3316], ["C", "2i", 0.2554, 0.3669, 0.1587], ["C", "2i", 0.3706, 0.1197, 0.7098], ["C", "2i", 0.4675, 0.3546, 0.1664], ["H", "2i", 0.0326, 0.1669, 0.7708], ["H", "2i", 0.0727, 0.9539, 0.7394], ["H", "2i", 0.099, 0.8417, 0.0043], ["H", "2i", 0.1407, 0.2063, 0.5336], ["H", "2i", 0.194, 0.4519, 0.0681], ["H", "2i", 0.2328, 0.5132, 0.7811], ["H", "2i", 0.2202, 0.856, 0.5023], ["H", "2i", 0.2377, 0.1229, 0.096], ["H", "2i", 0.2678, 1.0073, 0.3783], ["H", "2i", 0.2791, 0.5708, 0.3535], ["H", "2i", 0.3099, 0.8387, -0.004], ["H", "2i", 0.3724, 0.2197, 0.8086], ["H", "2i", 0.3821, 0.4226, 0.5668], ["H", "2i", 0.4044, 0.0055, 0.7638], ["H", "2i", 0.4723, 0.1504, 0.6424], ["O", "2i", 0.0323, 0.6703, 0.5898], ["O", "2i", 0.0874, 0.4933, 0.7805], ["O", "2i", 0.1522, 0.2126, 0.1054], ["O", "2i", 0.2294, 0.8848, 0.0649], ["O", "2i", 0.3505, 0.3534, 0.4565], ["O", "2i", 0.4282, 0.5121, 0.7775], ["O", "2i", 0.4793, 0.7797, 0.8838], ["N", "2i", 0.1756, 0.0983, 0.5879]], "relaxed_in": "r²SCAN+rVV10", "starting_structure": "a measured one from the Crystallography Open Database"}, "values": {"mean_charges_e": {"C": 0.76, "H": 0.3, "O": -1.25, "N": -1.1}, "charges_of_unlike_sites_e": {"C1": 1.7, "C2": 0.27, "C3": 0.27, "C4": 0.56, "C5": 0.53, "C6": 0.25, "C7": 1.76, "H1": 0.11, "H2": 0.1, "H3": 0.62, "H4": 0.52, "H5": 0.08, "H6": 0.66, "H7": 0.09, "H8": 0.64, "H9": 0.1, "H10": 0.06, "H11": 0.63, "H12": 0.1, "H13": 0.63, "H14": 0.11, "H15": 0.07, "O1": -1.26, "O2": -1.26, "O3": -1.21, "O4": -1.26, "O5": -1.2, "O6": -1.28, "O7": -1.27}, "mean_basin_volumes_Å3": {"C": 6.5, "H": 4.3, "O": 16.6, "N": 8.5}}, "ground_state": {"method": "r²SCAN+rVV10", "program": "our DFT code", "energy_above_hull_meV_per_atom": 148, "magnetic_order": "none"}, "run_times": {"this_property": ["Our DFT code, r²SCAN+rVV10 single point with Bader charges (60 atoms, 96 k-points): 43 s on 16 vCPUs (AMD EPYC)."]}}